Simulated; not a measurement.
{"material": "amorphous Ge₂₉Se₇₁", "family": "infrared chalcogenide glasses", "design": {"base": "Se", "second": "Ge", "second_percent": 29, "third": null, "third_percent": 0, "fourth": null, "fourth_percent": 0}, "nominal_atomic_percent": {"Ge": 29.0, "Se": 71.0}, "method": "One cell of this glass, which learned potentials quenched from the melt and DFT then relaxed. One cell's values scatter about the glass's. The melts were cooled under a load, which was chosen to bring six trial glasses near their measured densities. So fast a quench leaves more disorder than a real glass has, and the composition may really crystallise or unmix. VASP then calculated the cells in r²SCAN+rVV10 at one k-point, without spin. A learned potential proposes how the ions follow a strain or a field, and directions in which it slides are pinned. That can leave one cell's modulus a fifth too high. The moduli are Voigt's averages, an upper bound. Neighbours are counted within 0.4 Å of the sum of their covalent radii but not across four-membered rings, and their means are over the atoms. The mean bond length averages each kind of bond's median. The formation energy is from the elements' crystals and molecules, with no correction. The electrons' responses are plain r²SCAN's. The spectrum is of independent electrons on a finer mesh, with the empty bands raised by HSE06's shift. Tauc's line is fitted where α is 100,000 to 400,000 per cm. The index is at 1550 nm, from that spectrum alone. The index leaves out the defects' absorption, below the Tauc gap or under 0.25 eV in r²SCAN. A nearly gapless cell's index can be a fifth from the others'.", "check_against_measurements": {"summary": "Against measurements on chalcogenide films and glasses, this method's mean error, and its root-mean-square error in a change, were: density 3% low and 4% (32 cases, and 1 with no value); Young's modulus 14% low and 20% (32 cases); index 7% high and 11% (18 cases); dielectric constant κ 4% high and 24% (8 cases, and 2 with no value); Tauc gap 22% low and 29% (27 cases). Over amorphous materials of all sorts, they were 1% high and 2% for 50 bond lengths, and 1% high and 13% for 53 coordination numbers. Between like materials the Tauc gap did no better than predicting no change. There were too few cases to judge dielectric constant κ. No formation energy or thermal conductivity was compared.", "properties": {"density": {"bar": "met", "least_change_taken_as_resolved": "10%"}, "Young's modulus": {"bar": "missed, with an error in a change of 20%, against a bar of 13% and 44% for predicting no change", "least_change_taken_as_resolved": "22%"}, "refractive index": {"bar": "missed, with an error in a change of 11%, against a bar of 3.5% and 22% for predicting no change", "least_change_taken_as_resolved": "13%"}, "mean bond length": {"bar": "missed, with an error in a change of 2.7% among films, against a bar of 2% and 22% for predicting no change", "least_change_taken_as_resolved": "4%"}, "mean coordination number": {"bar": "missed, with an error in a change of 13% (15% among films), against a bar of 10% and 69% for predicting no change", "least_change_taken_as_resolved": "17%"}}, "failed": {"Tauc gap, between like materials": "an error in a change of 29%, against a bar of 9% and 24% for predicting no change"}}, "atoms_in_the_cell": {"Ge": 29, "Se": 71}, "density_g_per_cm3": 4.124, "youngs_modulus_gpa": 12.407, "mean_coordination": 2.58, "mean_bond_length_angstrom": 2.38, "formation_energy_ev_per_atom": -0.174, "bulk_modulus_gpa": 9.676, "shear_modulus_gpa": 4.823, "failures": [], "structure_from_the_learned_potential": {"cubic_cell_side_angstrom": 14.739, "positions_angstrom": {"Ge": [[8.647, 5.476, 9.707], [2.245, 8.569, 14.432], [12.9, 2.326, 14.115], [9.325, 8.926, 8.865], [11.377, 6.636, 7.255], [4.373, 6.829, 6.816], [6.96, 1.131, 6.062], [10.039, 4.536, 13.028], [13.606, 4.089, 5.468], [1.053, 3.089, 1.894], [10.7, 7.401, 0.559], [1.387, 12.074, 13.758], [11.667, 12.838, 3.488], [3.882, 12.163, 8.391], [6.773, 11.902, 1.777], [3.378, 10.975, 1.896], [0.81, 5.897, 8.401], [13.072, 12.078, 6.111], [0.935, 11.468, 8.086], [5.808, 13.147, 11.509], [4.414, 2.932, 0.806], [9.597, 0.688, 4.801], [6.061, 9.35, 7.117], [11.911, 6.163, 3.48], [9.614, 10.985, 1.249], [5.879, 3.698, 8.023], [5.754, 1.373, 13.374], [13.808, 13.835, 13.114], [1.201, 6.708, 11.802]], "Se": [[4.208, 3.166, 13.183], [1.352, 14.111, 12.53], [10.864, 11.624, 5.372], [11.352, 3.569, 4.898], [5.818, 5.091, 6.097], [3.979, 2.239, 7.958], [11.168, 1.595, 6.307], [0.181, 7.623, 13.721], [0.279, 7.693, 9.837], [2.673, 10.238, 9.089], [6.482, 1.781, 0.884], [0.772, 4.363, 11.731], [13.856, 13.302, 4.235], [8.26, 10.661, 3.178], [4.458, 4.844, 2.172], [10.242, 4.006, 10.718], [0.372, 2.285, 5.502], [2.204, 13.189, 7.047], [12.198, 14.696, 11.605], [13.097, 13.578, 7.98], [7.079, 1.596, 11.428], [8.331, 12.708, 0.196], [1.921, 12.716, 1.232], [11.438, 6.411, 13.247], [14.301, 5.809, 4.077], [6.002, 11.69, 7.458], [4.926, 13.891, 13.579], [7.97, 14.158, 11.367], [9.226, 5.935, 1.763], [4.807, 8.572, 5.249], [14.357, 4.044, 0.179], [10.588, 2.722, 14.487], [13.826, 11.496, 13.442], [7.93, 2.279, 4.214], [9.583, 9.273, 14.366], [9.362, 11.22, 9.493], [7.689, 2.211, 8.008], [2.107, 5.093, 2.685], [3.547, 7.124, 11.712], [6.323, 4.789, 10.066], [4.212, 13.91, 9.942], [14.038, 12.203, 9.628], [12.507, 7.955, 1.916], [2.705, 1.465, 1.505], [5.28, 10.525, 0.564], [6.164, 10.802, 11.515], [9.473, 5.198, 7.455], [14.448, 10.198, 6.502], [2.009, 6.392, 6.436], [14.362, 1.796, 3.327], [5.191, 7.885, 8.779], [13.264, 2.053, 11.742], [4.221, 11.748, 3.987], [8.508, 10.975, 11.639], [8.245, 13.878, 5.991], [2.74, 10.351, 12.886], [11.886, 11.489, 1.585], [4.569, 1.23, 5.905], [11.622, 8.309, 8.876], [2.091, 8.968, 2.011], [7.422, 6.328, 0.314], [8.395, 7.653, 10.647], [7.683, 4.759, 13.297], [10.413, 14.69, 2.741], [11.492, 7.819, 5.26], [1.781, 4.097, 9.611], [3.874, 6.875, 14.02], [8.343, 8.825, 6.684], [13.307, 5.004, 7.765], [5.42, 13.486, 2.933], [13.313, 0.245, 0.434]]}}, "structure_relaxed_by_dft": {"cubic_cell_side_angstrom": 14.591, "positions_angstrom": {"Ge": [[8.471, 5.426, 9.565], [2.221, 8.539, 14.335], [12.778, 2.389, 13.933], [9.207, 8.83, 8.727], [11.249, 6.493, 7.219], [4.287, 6.723, 6.698], [6.831, 1.002, 5.963], [9.923, 4.533, 12.847], [13.503, 4.013, 5.418], [1.07, 3.075, 1.867], [10.622, 7.339, 0.559], [1.375, 12.011, 13.586], [11.654, 12.716, 3.456], [3.836, 12.003, 8.35], [6.697, 11.86, 1.812], [3.287, 10.936, 1.956], [0.765, 5.853, 8.34], [12.972, 11.847, 6.093], [0.897, 11.232, 8.123], [5.796, 12.958, 11.445], [4.438, 2.986, 0.781], [9.533, 0.655, 4.783], [6.014, 9.236, 6.981], [11.749, 6.093, 3.431], [9.54, 10.931, 1.237], [5.724, 3.585, 7.895], [5.756, 1.359, 13.248], [13.634, 13.747, 12.903], [1.187, 6.711, 11.707]], "Se": [[4.224, 3.172, 12.999], [1.334, 14.049, 12.35], [10.762, 11.471, 5.281], [11.246, 3.492, 4.858], [5.65, 4.935, 5.933], [3.808, 2.133, 7.808], [11.077, 1.581, 6.335], [0.14, 7.623, 13.616], [0.195, 7.653, 9.751], [2.706, 10.028, 9.048], [6.5, 1.819, 0.89], [0.851, 4.352, 11.683], [13.856, 13.059, 4.254], [8.211, 10.621, 3.196], [4.443, 4.903, 2.131], [10.118, 4.001, 10.537], [0.44, 2.219, 5.409], [2.084, 13.026, 7.094], [12.044, 0.071, 11.403], [13.023, 13.39, 7.92], [7.017, 1.533, 11.262], [8.226, 12.621, 0.173], [1.851, 12.668, 1.216], [11.358, 6.382, 13.074], [14.14, 5.727, 3.985], [5.948, 11.567, 7.383], [4.912, 13.744, 13.516], [7.949, 13.955, 11.227], [9.168, 5.843, 1.76], [4.727, 8.462, 5.12], [14.241, 4.091, 0.177], [10.451, 2.721, 14.297], [13.67, 11.399, 13.223], [7.838, 2.218, 4.171], [9.483, 9.2, 14.215], [9.232, 11.129, 9.325], [7.521, 2.078, 7.922], [2.101, 5.044, 2.762], [3.528, 7.15, 11.594], [6.175, 4.67, 9.955], [4.206, 13.752, 9.885], [13.801, 11.97, 9.62], [12.411, 7.921, 1.932], [2.745, 1.489, 1.446], [5.205, 10.398, 0.684], [6.132, 10.604, 11.461], [9.285, 5.14, 7.315], [14.291, 9.932, 6.526], [1.898, 6.41, 6.356], [14.249, 1.706, 3.261], [5.239, 7.704, 8.641], [13.186, 2.132, 11.563], [4.112, 11.778, 4.033], [8.477, 10.811, 11.508], [8.201, 13.635, 5.911], [2.722, 10.284, 12.725], [11.824, 11.429, 1.503], [4.443, 1.13, 5.77], [11.479, 8.156, 8.859], [1.968, 8.949, 2.059], [7.311, 6.238, 0.374], [8.217, 7.607, 10.524], [7.572, 4.759, 13.104], [10.462, 0.029, 2.733], [11.472, 7.721, 5.271], [1.861, 4.13, 9.542], [3.83, 6.821, 13.908], [8.3, 8.749, 6.512], [13.157, 4.839, 7.746], [5.323, 13.474, 2.922], [13.176, 0.299, 0.39]]}}, "run_times": ["melt and quench on a learned NEP in LAMMPS, and an anneal on PET-MAD-S 1.6, 6 runs (100 atoms): 1,033 to 1,195 s each on 4 vCPUs (AMD EPYC).", "r²SCAN+rVV10 relaxation in VASP, 6 runs (100 atoms): 370 to 1,486 s each on 16 vCPUs (AMD EPYC, Intel Xeon).", "r²SCAN response to a field in VASP, 4 runs (100 atoms): 935 to 3,420 s each on 16 vCPUs (AMD EPYC, Intel Xeon).", "r²SCAN+rVV10 force constants in VASP, 4 runs (100 atoms): 425 to 513 s each on 16 vCPUs (AMD EPYC, Intel Xeon).", "r²SCAN+rVV10 elastic constants in VASP, 6 runs (100 atoms): 825 to 1,074 s each on 16 vCPUs (AMD EPYC, Intel Xeon).", "HSE06 levels in VASP, 4 runs (100 atoms): 151 to 190 s each on 16 vCPUs (Intel Xeon).", "r²SCAN optical spectrum in VASP, 4 runs (100 atoms): 423 to 475 s each on 16 vCPUs (Intel Xeon)."]}